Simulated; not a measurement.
{"series": "Knocking atoms off Si(100)-(2×1), with one H on each dimer atom, then modified (H replaced by F: 1 in the cell, or 0.8 per nm²), along the normal", "what_changes": "the kicked atoms", "about": "These values are gathered from the members' own records, and the series may have further members that aren't given here. A pair of members is compared in the methods that have both. The methods disagree on it if two put it in opposite orders, each by more than any stated margin, and it's otherwise too close to tell if one is within that margin. Signs are counted likewise. A percentage is null where the mean size is within the margin. Agreement between methods doesn't show that they're right.", "quantities": [{"quantity": "the least kick that takes it off, in eV", "methods_and_checks": ["Molecular dynamics in r²SCAN in VASP, on few k-points, with each threshold found to within 3%. Where surfaces are compared, each has one site, chosen for its few bonds to the host, and beside a foreign atom if any is. It needn't be the easiest site. A group's atoms all get the same velocity, and the threshold for a recoil of just one of them could be quite different. A sample was searched again in other functionals. Three thresholds in r²SCAN were checked against electron-beam damage. A threshold's largest part is the energy to free an atom, which was checked by 24 elements' cohesive energies, without zero-point or spin–orbit terms. In r²SCAN those are a mean of 0.36 eV (6%) off, and the differences between elements 0.51 eV (25%), of which 94% have the right sign. The three thresholds meet the marks that were set beforehand, but those differences miss theirs, of 20%, so a comparison between elemental solids is rough."], "members": [{"member": "F from atom 78, with 1 bond to Si", "r²SCAN": 6.64}, {"member": "SiF from atom 68, with 3 bonds to Si", "note": "After a weaker kick it comes back while moving fast sideways, and might then bounce off.", "r²SCAN": 8.46}]}, {"quantity": "the frozen removal energy, in eV", "methods_and_checks": ["In VASP, on few k-points. The energy to take the kicked atoms far away with every atom frozen, theirs and the slab's, as single points on the r²SCAN structure. The slab and the free atoms are each neutral, and each the lowest that a few starting spins led to. The other methods start from r²SCAN's electronic states, and only rVV10 has long-range dispersion. Nothing relaxes, so it's more than a desorption energy. It can't be measured."], "members": [{"member": "F from atom 78, with 1 bond to Si", "r²SCAN": 5.82, "r²SCAN+rVV10": 5.85, "PBEsol": 6.19, "RPBE": 5.6, "HSE06": 5.72}, {"member": "SiF from atom 68, with 3 bonds to Si", "r²SCAN": 6.41, "r²SCAN+rVV10": 6.58, "PBEsol": 6.41, "RPBE": 5.7, "HSE06": 6.47}], "agreement": {"margin": 0.1, "all methods": {"on_each_member's_sign": {"agree": 2, "disagree": 0}, "on_each_pair's_order": {"agree": 0, "disagree": 0, "too_close_to_tell": 1}}, "r²SCAN+rVV10 against r²SCAN": {"on_each_member's_sign": {"agree": 2, "disagree": 0}, "on_each_pair's_order": {"agree": 1, "disagree": 0}, "mean_difference": 0.1, "mean_absolute_difference_as_percent_of_the_mean_size": 1.6, "mean_absolute_difference_in_changes_between_members_as_percent_of_their_mean_size": 23.7}, "PBEsol against r²SCAN": {"on_each_member's_sign": {"agree": 2, "disagree": 0}, "on_each_pair's_order": {"agree": 1, "disagree": 0}, "mean_difference": 0.185, "mean_absolute_difference_as_percent_of_the_mean_size": 3.0, "mean_absolute_difference_in_changes_between_members_as_percent_of_their_mean_size": 62.7}, "RPBE against r²SCAN": {"on_each_member's_sign": {"agree": 2, "disagree": 0}, "on_each_pair's_order": {"agree": 0, "disagree": 0, "too_close_to_tell": 1}, "mean_difference": -0.465, "mean_absolute_difference_as_percent_of_the_mean_size": 7.6, "mean_absolute_difference_in_changes_between_members_as_percent_of_their_mean_size": 83.1}, "HSE06 against r²SCAN": {"on_each_member's_sign": {"agree": 2, "disagree": 0}, "on_each_pair's_order": {"agree": 1, "disagree": 0}, "mean_difference": -0.02, "mean_absolute_difference_as_percent_of_the_mean_size": 1.3, "mean_absolute_difference_in_changes_between_members_as_percent_of_their_mean_size": 27.1}}}]}